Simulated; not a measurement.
{"formula": "Ba2TeSe4", "space_group": "P2_1/m", "property": "refractive index and optical absorption", "method": {"name": "r²SCAN+rVV10 by independent particles, moved to HSE06's gap, without excitons, local fields, phonons or spin–orbit coupling", "program": "dft", "known_error": "In our tests on 54 crystals with direct gaps over 1.2 eV, it missed the refractive index measured below the gap by 3% on average, while Abbe numbers were about a quarter too high, and absorption near the edge was often only half the measured."}, "notes": ["Local fields, which are strong in a molecule or a molecular ion, would lower the index most along its bonds, and can halve the birefringence. If p, d or f levels of Te form a band edge, spin–orbit coupling mixes them, which can brighten a weak or forbidden transition, though not one that parity forbids, and can shrink the spread between polarisations.", "The onsets share the error of HSE06's gap. In our tests on 150 semiconductors to which it gave 1 to 4 eV, HSE06 missed the measured gap by 0.3 eV on average, and was up to about 1 eV too narrow in ionic ones.", "Coordinates of k are in the reciprocal axes of the conventional cell.", "The remaining notes are on the crystal's structure and ground state.", "Without spin–orbit coupling, a narrow gap in r²SCAN+rVV10 of a compound of Sb, Te, Hg or Tl can be too wide as well as too narrow."], "caution": "Some of these results are doubtful; see the notes after them.", "values": {"refractive_index_at_long_wavelengths": 2.89, "electronic_permittivity": 8.37, "refractive_index_at_589_nm": 3.68, "refractive_index_at_589_nm_by_polarisation": {"at 27° from c": 3.2, "along b": 3.53, "at 45° from a": 4.29}, "birefringence_at_long_wavelengths": 0.616, "birefringence_at_589_nm": 1.094, "abbe_number": null, "onset_of_direct_absorption_at_1_per_μm_eV": 1.68, "onset_above_band_gap_eV": 0.18, "onset_of_direct_absorption_at_10_per_μm_eV": 1.91, "direct_absorption_at_589_nm_per_μm": 23, "efficiency_of_an_ideal_solar_cell_0.5_μm_thick_by_direct_absorption_percent": 26.6}, "structure": {"cell": {"a": 7.356, "b": 6.935, "c": 9.212, "beta": 108.15}, "sites": [["Ba", "2e", 0.0966, 0.25, 0.4106], ["Ba", "2e", 0.7199, 0.25, 0.9411], ["Te", "2e", 0.5362, 0.25, 0.3451], ["Se", "2e", 0.198, 0.25, 0.082], ["Se", "2e", 0.8143, 0.25, 0.6204], ["Se", "4f", 0.3066, 0.0175, 0.755]], "relaxed_in": "r²SCAN+rVV10", "starting_structure": "a calculated one from the Alexandria database"}, "ground_state": {"method": "r²SCAN+rVV10", "program": "dft", "energy_above_hull_meV_per_atom": 61, "magnetic_order": "none"}, "notes_on_the_results": {"notes": ["Every transition is moved up by 0.34 eV, which makes the least direct gap 1.50 eV, as in HSE06. That is also its band gap.", "The transition across r²SCAN+rVV10's least direct gap, at the zone-boundary point k = (0, 0, 0.5), is forbidden or nearly so: its Kane energy 2|p|²/m is under 0.01 eV. The first transition at that point whose mean Kane energy is 1 eV or more lies 0.19 eV higher.", "Some polarisation reaches 1 per μm at 1.62 eV, and at 1.92 eV all of them do, a spread of 0.29 eV. The first polarisation lies at 44° from c and the last at 21° from a, 85° apart.", "Up to 9 eV, the mean ε₂, smoothed by 0.1 eV, has peaks of 7.8 at 2.2 eV, 9.5 at 3.1 eV and 8.4 at 6.7 eV.", "Light of 589 nm lies above the direct gap, so the index there is the real part of a complex one, which we haven't tested and which can change fast with the wavelength. The mean index doesn't rise from 656 nm to 486, where it is 3.77 and 3.09, so it has no Abbe number.", "Sunlight (AM1.5G) offers 28.9 mA/cm² above the band gap of 1.50 eV, of which a film 500 nm thick on a mirror, with no reflection at its front, absorbs 24.1. With only the radiative loss of a perfect absorber with that gap, a film's efficiency would be 26.6%.", "Spin–orbit coupling, which is left out, narrows the least direct gap by 0.05 eV, and may move the onsets by as much."]}, "run_times": {"this_property": ["HSE06 single point with band energies (14 atoms, 36 k-points, bands at 6 k-points): 32 s on 32 vCPUs (AMD EPYC).", "r²SCAN+rVV10 single point with independent-particle optics (14 atoms, 36 k-points, 18-point k-mesh for the optics, 198 bands, k·p interpolation between the k-points): 1.7 min on 4 vCPUs (AMD EPYC).", "r²SCAN+rVV10 single point with independent-particle optics (14 atoms, 36 k-points, 1 k-point for the optics, 43 empty bands): 49 s on 4 vCPUs (AMD EPYC).", "Together these used 27 vCPU-minutes."]}}